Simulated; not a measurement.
{"formula": "La(CO3)(OH)", "space_group": "P2_12_12_1", "property": "electric field gradients and quadrupole couplings", "method": {"name": "r²SCAN", "program": "dft", "known_error": "In our tests on 74 crystals, 83 quadrupole couplings of various elements lay typically 10% from the measured ones, and within 25% four times in five, though small ones can be far off."}, "notes": ["The gradients are for atoms at rest. Vzz is the tensor's principal value of largest size. A coupling is the size of eQVzz/h, for the isotope's tabulated quadrupole moment Q (Stone, IAEA, INDC(NDS)-0833, 2021). A site's number counts its element's sites in the structure's order.", "Our tests had no ²H. Where water or a CH₃, NH₃ or NH₄ group turns, a measured coupling is an average, and can be far smaller.", "The remaining notes are on the crystal's structure and ground state.", "The gap in r²SCAN is typically 20 to 30% too narrow, by our tests."], "caution": "Some of these results are doubtful; see the notes after them.", "structure": {"cell": {"a": 5.058, "b": 7.43, "c": 8.552}, "sites": [["La", "4a", -0.0001, 0.1047, 0.3311], ["H", "4a", 0.1351, 0.2529, 0.0246], ["C", "4a", 0.0022, 0.0542, 0.6813], ["O", "4a", -0.0003, 0.2888, 0.0992], ["O", "4a", 0.0006, 0.4571, 0.6953], ["O", "4a", 0.2157, 0.5988, 0.8856], ["O", "4a", 0.225, 0.0997, 0.6196]], "relaxed_in": "r²SCAN", "starting_structure": "a guess, made by putting other elements into another crystal's structure, and relaxing or resizing it with learned potentials"}, "values": {"sites": {"La": {"Vzz_1e21_V_per_m2": -14.2, "asymmetry": 0.52, "Vzz_axis": "at 21° to its shortest bond (to O)", "isotope": "139La", "quadrupole_coupling_size_MHz": 70.7, "highest_NQR_line_MHz": 14.7}, "H": {"Vzz_1e21_V_per_m2": 3.98, "asymmetry": 0.03, "isotope": "2H", "quadrupole_coupling_size_MHz": 0.275, "highest_NQR_line_MHz": 0.208}, "C": {"Vzz_1e21_V_per_m2": 3.01, "asymmetry": 0.08}, "O1": {"Vzz_1e21_V_per_m2": 11.6, "asymmetry": 0.05, "isotope": "17O", "quadrupole_coupling_size_MHz": 7.19, "highest_NQR_line_MHz": 2.16}, "O2": {"Vzz_1e21_V_per_m2": 10.4, "asymmetry": 0.81, "isotope": "17O", "quadrupole_coupling_size_MHz": 6.44, "highest_NQR_line_MHz": 1.76}, "O3": {"Vzz_1e21_V_per_m2": 11.1, "asymmetry": 0.82, "isotope": "17O", "quadrupole_coupling_size_MHz": 6.88, "highest_NQR_line_MHz": 1.87}, "O4": {"Vzz_1e21_V_per_m2": 11.1, "asymmetry": 0.78, "isotope": "17O", "quadrupole_coupling_size_MHz": 6.89, "highest_NQR_line_MHz": 1.89}}}, "ground_state": {"method": "r²SCAN", "program": "dft", "energy_above_hull_meV_per_atom": 0, "magnetic_order": "none"}, "notes_on_the_results": {"notes": ["Where the asymmetry is near 1, Vzz's sign and axis say little."]}, "run_times": {"this_property": ["r²SCAN single point with electric field gradients (28 atoms, 120 k-points): 16 s on 16 vCPUs (Intel Xeon)."]}}